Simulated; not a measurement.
{"formula": "Y4PdPS2", "space_group": "P2/m", "property": "optical response and colour of a metal", "method": {"name": "r²SCAN", "program": "dft", "known_error": "In our tests on 21 metals, its reflectance near 633 nm missed the measured one by 4 percentage points in the median, but by 19 to 28 in copper, TiN and AuAl₂, and in an earlier test by 38 in VN."}, "notes": ["The spectrum is that of independent particles, without local fields or spin–orbit coupling. The free electrons' damping isn't calculated, but taken as 0.1 eV. The transitions between bands are smeared by 0.1 eV, and their lifetimes, which would smooth peaks and dips, are left out.", "A reflectance is a flat surface's at normal incidence, and the colour is that of its mirror reflection in daylight. They and ε are means over polarisations. The film is free-standing and has that mean ε, and the sunlight is AM1.5G. The sphere is far smaller than the wavelength, and a value for a range is a mean over photon energy. The dip is the lowest clear local minimum from 390 to 750 nm, and its place is only rough.", "The lowest plasmon is taken as the first energy at which ε₁ rises through zero with an ε₂ under 2, or under 5 if that zero is sharp. The strongest peak of energy loss can lie far higher. Over 8 eV ε₁ often grazes zero, so the plasmon can be many eV wide, and another zero could have counted. Its energy hasn't been tested against measurement."], "structure": {"cell": {"a": 6.884, "b": 3.95, "c": 6.951, "beta": 108.61}, "sites": [["Y", "2m", 0.255, 0, 0.754], ["Y", "2n", 0.2549, 0.5, 0.2524], ["Pd", "1a", 0, 0, 0], ["P", "1e", 0.5, 0.5, 0], ["S", "1f", 0, 0.5, 0.5], ["S", "1g", 0.5, 0, 0.5]], "relaxed_in": "r²SCAN", "starting_structure": "a calculated one from the Alexandria database"}, "values": {"unscreened_plasma_energy_of_free_electrons_eV": 2.54, "least_unscreened_plasma_energy_over_polarisations_eV": 2.1, "polarisation_of_plasmon_and_onset": "in the direction in which the crystal conducts best", "lowest_plasmon_eV": 13.24, "interband_onset_eV": null, "reflectance_percent": {"450 nm": 34, "550 nm": 35, "633 nm": 28, "650 nm": 26}, "permittivity_at_633_nm": {"ε1": 5.7, "ε2": 6.0}, "dip_in_reflectance": {"wavelength_nm": 670, "reflectance_percent": 25}, "interband_ε2": {"0.5 eV": 43, "0.75 eV": 32, "1 eV": 21, "1.25 eV": 12, "1.5 eV": 7.9, "2 eV": 6.5, "3 eV": 7.0, "5 eV": 7.1}, "colour_CIELAB": {"L*": 65, "a*": -6, "b*": 0, "C*": 6}, "sunlight_absorbed_by_an_opaque_piece_percent": 56, "daylight_through_a_10_nm_film_percent": 44, "width_of_hyperbolic_range_eV": 0.0, "absorption_of_a_small_sphere_in_water_um2_per_um3": {"400 to 700 nm": 18, "700 to 1350 nm": 13}, "mean_interband_ε2_from_800_to_2500_nm": 22}, "ground_state": {"method": "r²SCAN", "program": "dft", "energy_above_hull_meV_per_atom": 95, "magnetic_order": "none"}, "notes_on_the_results": {"notes": ["The free electrons' plasma energy is 2.54 eV (2.9 along b, 2.5 at 52° from c and 2.1 at 33° from a). The plasmon is given for light polarised in the direction in which the crystal conducts best. That polarisation's ε₁ first rises through zero at 0.49 eV, but with an ε₂ of 41 that is too damped to count as a plasmon. The lowest zero that is sharp, or has little loss, is the plasmon at 13.24 eV.", "Up to 8 eV, the mean ε₂ of the transitions between bands has local peaks of 9.6 at 2.4 eV and 7.9 at 5.5 eV. For light polarised in the direction in which the crystal conducts best, the ε₂ of the transitions between bands is already over 1 at 0.3 eV, the lowest energy that is looked at, so no onset is given. A clear window, in which it stays under 1 just above the plasmon, is looked for only where the plasmon lies under 5 eV.", "At 633 nm, depending on the polarisation, the reflectance runs from 25 to 33%, a contrast of 8 points.", "Between 0.5 and 5 eV, a small sphere of it in water absorbs with its most prominent peak at 1.64 eV, where its cross-section for each volume is 23 μm² per μm³ and ε is −1.5 + 5.7i for the polarisation that absorbs most. By 5 eV that cross-section has risen further, to 37. The sphere's plasmon needs ε₁ near −3.5 and a small ε₂.", "From 5.96 eV to 6.99 eV, ε₁ is negative for one polarisation and positive for another, and that is the widest of several such stretches. But to count as hyperbolic it has to be larger in size than ε₂ in both, and no such range is 0.05 eV wide. Within that stretch it comes nearest at 6.40 eV, where ε is −0.90 + 6.8i at 14° from a and 1.2 + 6.5i at 33° from c."]}, "run_times": {"this_property": ["r²SCAN single point with independent-particle optics (8 atoms, 336 k-points, 168-point k-mesh for the optics, 117 bands, k·p interpolation between the k-points): 2.6 min on 4 vCPUs (Intel Xeon)."]}}